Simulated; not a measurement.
{"formula": "LaAg2PuO2Te2", "space_group": "P4mm", "property": "magnetic ordering temperature, exchange couplings and magnons", "method": {"name": "r²SCAN linear response, with a classical Monte Carlo", "program": "The DFT code and UppASD 6.0.2", "known_error": "Our tests had too few crystals with such spins to give its error."}, "notes": ["These values belong to the calculated collinear order, which may well not be the real one, and another order would have others.", "The spins are turned slightly, with all the electrons free to relax, and the energy is mapped on E = −Σ J e·e over pairs of unit vectors, so a positive J favours parallel spins.", "The response is on a k-mesh of 45 points, with 332 empty bands and a smearing of 0.05 eV.", "The Curie–Weiss temperature is much rougher than an ordering temperature, and can have the wrong sign where couplings compete.", "With the same couplings, quantum spins S would have mean-field and Curie–Weiss temperatures (S + 1)/S times as large as these classical ones.", "The remaining notes are on the crystal's structure and ground state.", "A partly filled 5f shell has several states in r²SCAN, and a calculation can end in one that is up to 0.1 eV per atom above the lowest, with another gap and another ranking of the magnetic orders.", "r²SCAN puts the filled 5f levels of plutonium too high and the empty ones too low, so the real gap may be much wider than r²SCAN's.", "r²SCAN can choose the wrong magnetic order, or give one to a crystal that really has none."], "caution": "Some of these results are doubtful; see the notes after them.", "structure": {"cell": {"a": 4.178, "c": 10.01}, "sites": [["Ag", "2c", 0.5, 0, 0], ["La", "1a", 0, 0, 0.3875], ["Pu", "1b", 0.5, 0.5, 0.6194], ["O", "2c", 0.5, 0, 0.5077], ["Te", "1a", 0, 0, 0.7997], ["Te", "1b", 0.5, 0.5, 0.2023]], "relaxed_in": "r²SCAN", "starting_structure": "a calculated one from the Open Quantum Materials Database"}, "values": {"neel_temperature_K": null}, "ground_state": {"method": "r²SCAN", "program": "dft", "energy_above_hull_meV_per_atom": 10, "magnetic_order": "antiferromagnetic"}, "notes_on_the_results": {"notes": ["Because of the f moments of Pu, none of the figures below is given as a value.", "In this calculation it is an insulator. Its spins are Pu 4.99 μB, with what they induce around them. Spin–orbit coupling is left out, and the functional describes the f moments of Pu badly, so what follows may be far from the truth.", "The chief couplings in meV, each with the first atom's number of such neighbours and how their spins lie: Pu–Pu +3.80 (1 at 4.18 Å, parallel), +2.33 (2 at 4.18 Å, opposed), +0.54 (1 at 4.18 Å, opposed), +0.10 (4 at 5.91 Å, half opposed), +0.02 (8 at 9.34 Å, 25% opposed), +0.04 (8 at 11.62 Å, half opposed).", "All of one atom's couplings add up to: Pu −1.38 meV. In such a sum each counts as positive where it favours this order. The model fades them out between 7 and 14 Å, and each sum is of the faded ones, though the chief couplings are given whole. Pairs that the crystal's symmetry relates have different couplings in this order, which no Heisenberg model on a rigid lattice would give. One cause may be that the order strains the cell, so that the pairs' lengths differ from those listed by up to 0.05 Å. The couplings are therefore averaged, and then add up to: Pu −4.44 meV. In the model, parallel spins lie 7.0 meV per spin below this order, with the structure held.", "Cooled in UppASD, the model ends in another collinear order, 7.0 meV per spin below this order. In that state the Pu–Pu pairs at 4.18 Å that are opposed in this order have a mean cosine of +1.00, and the Pu–Pu pairs at 5.91 Å that are opposed in this order have a mean cosine of +1.00. That is for the averaged couplings. With those that were calculated, a small turn lowers this order's energy markedly, so a canted state or another order may lie lower.", "In a classical Monte Carlo (UppASD) the cooled state orders at 19 K, against 37 K in mean field. That state isn't the collinear order that was calculated. Couplings from small turns may not hold so far from the calculated order, so they suggest only that turning some spins would lower it. In one direction its order has next to no stiffness, since its layers or chains are hardly coupled or since couplings cancel, and a lone layer or chain of such spins never quite orders. So the Monte Carlo's figure is only an estimate: the temperature at which the order spreads across the finite sample that was simulated, or across one of its layers. Whether and where the real crystal orders would depend on its anisotropy and on quantum fluctuations, which are left out. The Curie–Weiss temperature is +37 K for these classical spins.", "In our tests this response put near neighbours' couplings up to about 4 meV too far in favour of the order that it started from. With couplings as weak as these, that can decide whether the order is stable, and raise its temperature and its magnons' energies and speeds.", "The remaining notes are on the crystal's structure and ground state.", "The ground state's moments on plutonium are the spins alone, without the orbital moments that spin–orbit coupling brings. The real moments on plutonium, and their order, may be quite different, or they may vanish.", "In its magnetic order, a distortion shifts atoms by up to 0.03 Å, which is averaged out in the structure that is given.", "The ground state's band edges weren't searched for again with spin–orbit coupling, so its gap with that may be too wide."]}, "run_times": {"this_property": ["r²SCAN single point (32 atoms, 30 k-points, spin-polarised, light settings): 7.7 min on 16 vCPUs (Intel Xeon).", "r²SCAN single point with exchange couplings (32 atoms, 45 k-points, spin-polarised): 38 min on 32 vCPUs (Intel Xeon).", "UppASD, classical Heisenberg Monte Carlo temperature scan with the model's ground state (4 spins and 156 couplings per cell, supercells of some thousands of spins): 63 s on 16 vCPUs (AMD EPYC).", "Together these used 22 vCPU-hours."]}}